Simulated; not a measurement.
{"formula": "KGdS2", "space_group": "R-3m", "property": "altermagnetism and spin splitting", "method": {"name": "r²SCAN+rVV10", "program": "dft", "known_error": "Its classing of a given order agreed with a second analysis for all 137 antiferromagnets in our tests, so it is as sure as the calculated order and structure."}, "notes": ["These values belong to the calculated collinear order, which may well not be the real one, and another order would have others.", "The remaining notes are on the crystal's structure and ground state.", "The gap in r²SCAN+rVV10 is typically 20 to 30% too narrow, by our tests.", "r²SCAN+rVV10 can choose the wrong magnetic order, or give one to a crystal that really has none."], "values": {"is_altermagnet": false, "largest_spin_moment_within_a_sphere_μB": 6.97}, "structure": {"cell": {"a": 4.07, "c": 21.799}, "sites": [["K", "3a", 0, 0, 0], ["Gd", "3b", 0, 0, 0.5], ["S", "6c", 0, 0, 0.2353]], "relaxed_in": "r²SCAN+rVV10", "starting_structure": "a measured one from the Crystallography Open Database"}, "ground_state": {"method": "r²SCAN+rVV10", "program": "dft", "energy_above_hull_meV_per_atom": 0, "magnetic_order": "antiferromagnetic"}, "notes_on_the_results": {"notes": ["In the calculated order, spins are opposed in 2/3 of the Gd–Gd pairs at 4.07 Å. The real crystal's pattern can be another.", "It isn't an altermagnet, since a translation takes one spin's atoms to the other's, which makes the two spins' bands the same at every k-point. None of the orders that were searched is one.", "The remaining notes are on the crystal's structure and ground state.", "An estimate puts this formula's other structure higher. It rests on a stored DFT result in the DFT code's r²SCAN, shifted by a fit to the scale of the DFT code's r²SCAN+rVV10. Only the shift depends on a structure that a learned potential relaxed."]}}